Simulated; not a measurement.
{"formula": "SrLuCuS3", "space_group": "Cmcm", "property": "point defect", "of": {"defect": "Cu vacancy"}, "method": {"name": "DD-RSH-CAM supercell at one k-point, with the atoms held where r²SCAN left them after a search in PBEsol, and corrected for its size", "program": "VASP 6.6.1, with our DFT code for the band gap and the permittivities, and pydefect 0.10.1 for the correction"}, "notes": ["Charges from +1 to −1 were calculated, in a supercell of 60 atoms whose images lie 10.0 Å apart. There, at one mean-value k-point, away from Γ, VASP relaxed seven defect structures with PBEsol, and then, with r²SCAN, the best at each charge that the defect held. A relaxation stops, often at its first step in the second functional, once it is predicted to gain under 4 meV more in the first or 8 meV in the second, and that gain is counted. One that runs out of steps may have up to 50 meV left. The size correction (after Kumagai and Oba) uses a static permittivity of 11.7 to 17.7 by axis.", "The remaining notes are on the crystal's structure and ground state.", "r²SCAN puts Cu's and Ag's filled d levels too high, so such a compound's gap is typically 0.6 to 1.1 eV too narrow, and can close."], "caution": "Some of these results are doubtful; see the notes after them.", "values": {"host_band_gap_eV": 2.79, "stable_charges": [1, -1], "further_charges_may_be_stable": true, "transition_levels": [{"charges": "+1/-1", "above_valence_band_eV": 0.49, "below_conduction_band_eV": 2.3}]}, "structure": {"cell": {"a": 3.889, "b": 12.977, "c": 10.01}, "sites": [["Sr", "4c", 0, 0.2518, 0.25], ["Lu", "4a", 0, 0, 0], ["Cu", "4c", 0, 0.5283, 0.25], ["S", "4c", 0, 0.9256, 0.25], ["S", "8f", 0, 0.3653, 0.5648]], "relaxed_in": "r²SCAN", "starting_structure": "a measured one from the Crystallography Open Database"}, "ground_state": {"method": "r²SCAN", "program": "our DFT code", "energy_above_hull_meV_per_atom": 0, "magnetic_order": "none"}, "notes_on_the_results": {"notes": ["VASP then ran DD-RSH-CAM on three of the defect's structures and on the perfect cell, with the atoms held. Those are the states that were stable in r²SCAN or might become so, and the hybrid hasn't tested any other charge. The valence-band top is the perfect cell's highest level, moved by r²SCAN's step from its k-point to the true top, and the gap of 2.8 eV is DD-RSH-CAM's by our DFT code. DD-RSH-CAM's share of exact exchange falls from 100% at short range to 16% at long range, which is the inverse of the crystal's electronic permittivity, and is half way between at 0.4 Å. In our tests DD-RSH-CAM gives Cu₂O its measured gap, but makes those of CuCl, CuBr and CuI 0.5 to 0.8 eV too wide.", "As the Fermi level rises through the gap, the defect's charge goes from +1 to −1. (+1/−1) lies 0.49 eV above the valence-band top and 2.30 eV below the conduction-band bottom. It takes more than one electron at once (negative U), and there the charge 0 lies 0.44 eV higher by a hydrogen-like estimate.", "Counting from the valence-band top, the study from r²SCAN's energies, in HSE06's gap of 2.3 eV, has (0/−1) shallow, about 0.05 eV from the valence-band top by a hydrogen-like model.", "At a charge of −1, its 4 nearest S (at first 2.31 to 2.36 Å away) move about 0.05 Å outwards. At a charge of +1, its 4 nearest S (at first 2.31 to 2.36 Å away) move by up to 0.2 Å outwards and 0.8 Å inwards, and two S have formed a bond of 2.13 Å.", "In DD-RSH-CAM some of the charge is in a band at a charge of 0, so that state is left out.", "A charge of 0 came out stable in r²SCAN, and here its energy is only an estimate, so the level that skips it may be false.", "The remaining notes are on the crystal's structure and ground state.", "An estimate puts this formula's other structure higher. It rests on a stored DFT result in our DFT code's r²SCAN+rVV10, shifted by a fit to the scale of our DFT code's r²SCAN. Only the shift depends on a structure that a learned potential relaxed."], "on_the_method": {"known_error": "This sort of defect wasn't checked systematically, but donors' levels deeper than 0.1 eV were 0.4 eV from measured ones on average, and anion vacancies' 0.2 eV."}}, "run_times": {"this_property": ["Our DFT code, r²SCAN DFPT permittivity and Born charges with their ground state (12 atoms, 81 k-points, further k-points of its own for the field's response): 80 s on 4 vCPUs (Intel Xeon 6975P-C).", "Our DFT code, RPA@r²SCAN dielectric matrix at one q-point with its ground state (12 atoms, 3 k-points, 1,054 empty bands, 150 eV screening cutoff): 25 s on 16 vCPUs (Intel Xeon).", "Our DFT code, DD-RSH-CAM single point (12 atoms, 48 k-points): 60 s on 16 vCPUs (AMD EPYC).", "Our DFT code, r²SCAN single point (12 atoms, 48 k-points): 11 s on 4 vCPUs (Intel Xeon).", "Our DFT code, HSE06 single point (12 atoms, 48 k-points): 44 s on 16 vCPUs (AMD EPYC).", "Our DFT code, r²SCAN single point with band energies (12 atoms, 96 k-points, bands at 4 k-points): 18 s on 4 vCPUs (Intel Xeon).", "Our DFT code, r²SCAN DFPT Γ-point phonons, permittivity and Born charges with their ground state (12 atoms, 81 k-points, further k-points of its own for the field's response): 51 s on 16 vCPUs (AMD EPYC).", "pydefect, finite-size charge corrections, 12 runs: 2 to 4 s each on 4 vCPUs, summing to 31 s.", "Its runs, timed or not, include those on the perfect crystal, and the semilocal search for the defect's structures."]}}